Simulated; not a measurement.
{"formula": "Zn6Ga5", "space_group": "C2/m", "property": "plasma frequency and Fermi velocity", "method": {"name": "r²SCAN", "program": "The DFT code and BoltzTraP2 26.3.1", "known_error": "In our tests on 28 metals, its plasma frequencies missed the measured ones by 13% in the median and were mostly too high, most of all in the magnets Fe and FeSn, at 1.7 and 2.6 times the measured."}, "notes": ["BoltzTraP2 interpolated the bands from 6763 irreducible k-points. The sums over the Fermi surface are at 300 K, without spin–orbit coupling. The plasma frequency is Drude's, unscreened. All electrons are taken to have one mean free path λ, which isn't calculated. Correlations that make electrons heavier are left out."], "structure": {"cell": {"a": 6.307, "b": 11.595, "c": 5.111, "beta": 102.88}, "sites": [["Zn", "4i", 0.3249, 0, 0.7652], ["Zn", "8j", 0.1636, 0.3801, 0.7026], ["Ga", "2a", 0, 0, 0], ["Ga", "4g", 0, 0.2452, 0], ["Ga", "4h", 0, 0.1476, 0.5]], "relaxed_in": "r²SCAN", "starting_structure": "a calculated one from the Alexandria database"}, "values": {"plasma_frequency_eV": 7.18, "rms_fermi_velocity_1e5_m_per_s": 10.6, "resistivity_times_mean_free_path_1e-16_ohm_m2": 10.9, "lowest_plasma_frequency_eV": 6.25, "highest_plasma_frequency_eV": 8.36, "resistivity_times_mean_free_path_along_best_axis_1e-16_ohm_m2": 8.61, "resistivity_times_mean_free_path_along_worst_axis_1e-16_ohm_m2": 13.2}, "ground_state": {"method": "r²SCAN", "program": "dft", "energy_above_hull_meV_per_atom": 101, "magnetic_order": "none"}, "notes_on_the_results": {"notes": ["The plasma frequency is 8.36 eV along c, 6.75 normal to the bc plane and 6.25 along b, with a root mean square of 7.18. On their own k-mesh, these sums have 0.29 states per eV and atom at the Fermi level.", "The resistivity times λ is 8.61 × 10⁻¹⁶ Ω m² along c, 12.0 normal to the bc plane and 13.2 along b, with a harmonic mean of 10.9."]}, "run_times": {"this_property": ["r²SCAN single point with band energies, 13 runs (11 atoms, 240 k-points): from 11 s (bands at 137 k-points) to 47 s (bands at 1,691 k-points) on 16 vCPUs (AMD EPYC), summing to 6.8 min.", "BoltzTraP2, band interpolation and Boltzmann transport, 4 runs (11 atoms, 7 bands): from 28 s (977 irreducible k-points) to 86 s (2,576 irreducible k-points) on 4 vCPUs (AMD EPYC), summing to 2.9 min.", "BoltzTraP2, band interpolation and Boltzmann transport (11 atoms, 7 bands, 6,763 irreducible k-points): 2.5 min on 32 vCPUs (AMD EPYC).", "Together these used 3.4 vCPU-hours."]}}